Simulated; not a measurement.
{"formula": "Pt6Bi2As", "space_group": "C2/m", "property": "Bader charges", "method": {"name": "r²SCAN, with Bader's analysis of the density", "program": "our DFT code", "known_error": "In our tests on over 100 crystals, our DFT code's and VASP's mean charges of an element differed by 0.01 e in the median, and by about 0.3 e at most, in perchlorates, where our DFT code's match a calculation with all the electrons."}, "notes": ["A Bader charge is not an oxidation state: in a salt it's usually smaller, and in an alloy it also counts how the atoms share the space.", "Our own script averages the atoms' charges, and gives any maximum of the density on a bond between two like atoms of a non-metal or metalloid to those atoms.", "Electrons between the atoms, as in an electride, count as an atom's unless the density has a maximum there.", "The values leave out spin–orbit coupling."], "values": {"mean_charges_e": {"Pt": -0.38, "Bi": 0.97, "As": 0.37}, "mean_basin_volumes_Å3": {"Pt": 18.8, "Bi": 20.3, "As": 13.7}}, "structure": {"cell": {"a": 9.846, "b": 5.65, "c": 6.225, "beta": 105.55}, "sites": [["Pt", "4i", 0.1211, 0, 0.6976], ["Pt", "8j", 0.1357, 0.2561, 0.3114], ["Bi", "4i", 0.3609, 0, 0.1617], ["As", "2a", 0, 0, 0]], "relaxed_in": "r²SCAN", "starting_structure": "a calculated one from the Alexandria database"}, "ground_state": {"method": "r²SCAN", "program": "our DFT code", "energy_above_hull_meV_per_atom": 121, "magnetic_order": "none"}, "run_times": {"this_property": ["Our DFT code, r²SCAN single point with Bader charges (9 atoms, 540 k-points): 11 s on 16 vCPUs (AMD EPYC)."]}}